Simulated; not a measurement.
{"material": "amorphous B₆₇Si₃₃ at 2.171 g/cm³", "family": "covalent amorphous films", "design": {"base": "B", "second": "Si", "second_percent": 33, "third": null, "third_percent": 0, "fourth": null, "fourth_percent": 0, "packing": 91}, "nominal_atomic_percent": {"B": 67.0, "Si": 33.0}, "method": "One cell of this glass, which learned potentials quenched from the melt and DFT then relaxed. One cell's values scatter about the glass's. Springs hindered gas molecules from forming while it was hot, and where there is Si they also hinder any O from bonding to C or H. The density is an input. So fast a quench leaves far more dangling bonds than a real film has, and the composition may really crystallise or unmix. VASP then calculated the cells in r²SCAN+rVV10 at one k-point, without spin. A cell counts as relaxed if no force is over 0.15 eV/Å. A learned potential proposes how the ions follow a strain or a field, and directions in which it slides are pinned. That can leave one cell's modulus a fifth too high. The moduli are Voigt's averages, an upper bound. Neighbours are counted within 0.4 Å of the sum of their covalent radii but not across four-membered rings, and their means are over the atoms other than hydrogen. The mean bond length averages each kind of bond's median, and leaves out bonds to hydrogen. The formation energy is from the elements' crystals and molecules, whose runs had their own cutoff and k-meshes, with no correction. The electrons' responses are plain r²SCAN's. The spectrum is of independent electrons on a finer mesh, with the empty bands raised by HSE06's shift. The index is at 633 nm, from ε∞ in a finite field, with that spectrum's dispersion. A defect's absorption can pull a cell's index below √ε∞.", "check_against_measurements": {"summary": "Against measurements on deposited films, at their measured densities, this method's mean error, and its root-mean-square error in a change, were: Young's modulus 15% high and 31% (9 cases, and 4 with no value); index 31% high and 76% (10 cases, and 7 with no value); dielectric constant κ 4% low and 23% (13 cases, and 1 with no value). Over amorphous materials of all sorts, they were 1% high and 2% for 50 bond lengths, and 1% high and 13% for 53 coordination numbers. The index did no better than predicting no change. No formation energy or thermal conductivity was compared.", "properties": {"Young's modulus": {"bar": "missed, with an error in a change of 31%, against a bar of 22% and 143% for predicting no change", "least_change_taken_as_resolved": "37%"}, "dielectric constant κ": {"bar": "missed, with an error in a change of 23%, against a bar of 15% and 40% for predicting no change", "least_change_taken_as_resolved": "27%"}, "mean bond length": {"bar": "missed, with an error in a change of 2.7% among films, against a bar of 2% and 22% for predicting no change", "least_change_taken_as_resolved": "4%"}, "mean coordination number": {"bar": "missed, with an error in a change of 13% (15% among films), against a bar of 10% and 69% for predicting no change", "least_change_taken_as_resolved": "17%"}}, "failed": {"refractive index": "an error in a change of 76%, against a bar of 3.5% and 18% for predicting no change"}}, "doubts": ["Its gap in r²SCAN is under 0.25 eV on the spectrum's finer mesh, and defect levels often inflate such a cell's ε∞, which here is 13.8."], "atoms_in_the_cell": {"B": 68, "Si": 33}, "density_g_per_cm3": 2.171, "mean_coordination": 5.267, "mean_bond_length_angstrom": 1.957, "formation_energy_ev_per_atom": 0.241, "pressure_gpa": -7.306, "electronic_dielectric_constant": 13.825, "hse06_gap_between_levels_at_gamma_ev": 0.451, "failures": ["It gave no elastic constants. The learned potential, which proposes the ions' moves, kept sliding into other minima."], "structure_from_the_learned_potential": {"cubic_cell_side_angstrom": 10.833, "positions_angstrom": {"B": [[9.756, 7.065, 1.151], [7.69, 10.821, 9.892], [6.859, 7.241, 0.828], [1.217, 3.856, 8.822], [6.146, 0.605, 10.736], [7.824, 1.394, 3.126], [9.176, 1.596, 4.298], [8.062, 6.031, 3.406], [8.917, 3.224, 5.078], [7.794, 0.53, 4.76], [0.28, 4.548, 10.084], [1.888, 5.523, 3.602], [9.244, 8.553, 2.012], [5.979, 3.105, 4.696], [8.294, 1.457, 9.063], [2.932, 3.959, 9.37], [1.04, 4.177, 2.715], [9.095, 5.693, 1.966], [9.919, 3.476, 0.094], [6.752, 7.186, 2.729], [9.072, 0.887, 10.473], [9.672, 7.04, 2.977], [2.614, 1.266, 4.662], [6.862, 2.892, 3.201], [1.458, 2.611, 3.462], [8.648, 2.983, 3.335], [2.562, 4.866, 2.027], [0.87, 3.594, 7.149], [8.48, 1.764, 5.939], [6.671, 1.575, 5.764], [1.218, 4.146, 4.448], [3.867, 1.728, 7.534], [1.132, 9.877, 6.392], [3.265, 2.377, 3.263], [2.419, 1.118, 8.356], [4.228, 3.712, 4.241], [6.277, 1.393, 4.056], [2.666, 9.019, 7.32], [10.731, 10.329, 7.635], [8.395, 8.024, 0.421], [1.745, 10.297, 8.119], [10.174, 9.059, 6.481], [6.574, 0.925, 8.952], [2.623, 3.051, 4.771], [10.545, 7.528, 7.324], [9.915, 8.881, 8.3], [2.834, 4.746, 4.953], [7.415, 8.593, 1.836], [0.462, 9.675, 9.216], [7.33, 3.253, 5.947], [8.212, 8.01, 3.419], [8.404, 6.257, 0.373], [3.959, 3.826, 2.409], [6.205, 8.065, 8.556], [0.831, 2.229, 8.135], [6.575, 2.488, 0.166], [3.711, 5.358, 3.502], [1.973, 8.697, 8.992], [2.229, 3.095, 1.967], [0.385, 7.88, 8.988], [7.613, 4.146, 4.299], [5.387, 1.878, 9.862], [1.441, 0.256, 5.297], [3.778, 2.28, 9.229], [8.437, 2.568, 10.474], [0.753, 8.12, 5.888], [7.014, 2.689, 9.286], [2.019, 2.438, 9.47]], "Si": [[4.373, 0.618, 3.706], [4.094, 9.292, 2.798], [8.111, 8.906, 9.381], [4.363, 3.695, 7.792], [9.955, 3.936, 2.064], [6.219, 7.936, 5.796], [9.742, 1.293, 7.632], [1.934, 8.61, 2.092], [2.163, 2.006, 6.498], [7.03, 6.441, 7.493], [4.835, 9.192, 7.233], [2.429, 5.374, 0.043], [10.827, 9.985, 2.092], [2.877, 7.823, 10.668], [5.521, 0.65, 7.202], [8.268, 9.278, 5.131], [5.767, 9.73, 1.09], [4.972, 7.16, 3.684], [7.054, 5.443, 1.706], [0.254, 6.603, 10.538], [6.675, 4.076, 7.712], [9.213, 5.109, 9.67], [1.758, 7.169, 7.503], [5.814, 3.553, 1.641], [0.789, 7.234, 3.868], [10.46, 4.25, 5.78], [5.369, 7.898, 10.397], [9.369, 5.904, 7.276], [7.759, 1.054, 1.109], [0.02, 0.12, 10.823], [2.456, 4.916, 7.093], [0.253, 0.928, 3.808], [1.096, 2.308, 0.364]]}}, "structure_relaxed_by_dft": {"cubic_cell_side_angstrom": 10.833, "positions_angstrom": {"B": [[9.718, 7.027, 1.098], [7.747, 0.048, 9.888], [6.832, 7.257, 0.826], [1.166, 3.86, 8.835], [6.167, 0.624, 10.775], [7.854, 1.384, 3.109], [9.204, 1.605, 4.285], [8.051, 5.971, 3.399], [8.935, 3.216, 5.063], [7.838, 0.52, 4.739], [0.05, 4.589, 9.928], [1.883, 5.495, 3.612], [9.237, 8.517, 1.991], [6.022, 3.09, 4.72], [8.298, 1.52, 9.044], [2.91, 4.047, 9.365], [1.068, 4.114, 2.682], [9.064, 5.633, 1.897], [9.736, 3.571, 10.759], [6.76, 7.176, 2.768], [9.12, 1.036, 10.474], [9.678, 6.985, 2.933], [2.14, 1.318, 4.481], [6.884, 2.899, 3.2], [1.492, 2.597, 3.488], [8.671, 2.969, 3.306], [2.604, 4.851, 2.028], [0.782, 3.567, 7.152], [8.524, 1.742, 5.932], [6.711, 1.55, 5.747], [1.196, 4.143, 4.436], [3.878, 1.777, 7.503], [1.129, 9.843, 6.424], [3.349, 2.33, 3.343], [2.462, 1.12, 8.335], [4.249, 3.663, 4.316], [6.337, 1.386, 4.034], [2.687, 9.04, 7.379], [10.73, 10.338, 7.656], [8.368, 8.034, 0.409], [1.747, 10.305, 8.147], [10.194, 9.064, 6.494], [6.557, 0.93, 8.955], [2.6, 3.033, 4.857], [10.557, 7.527, 7.348], [9.936, 8.891, 8.341], [2.808, 4.714, 4.978], [7.41, 8.601, 1.857], [0.465, 9.686, 9.231], [7.354, 3.234, 5.95], [8.248, 7.99, 3.427], [8.317, 6.268, 0.344], [3.989, 3.83, 2.471], [6.372, 8.053, 8.542], [0.833, 2.217, 8.121], [6.522, 2.476, 0.193], [3.713, 5.325, 3.543], [1.997, 8.709, 9.034], [2.352, 3.051, 2.022], [0.407, 7.872, 9.022], [7.632, 4.138, 4.289], [5.386, 1.881, 9.87], [1.46, 0.195, 5.334], [3.772, 2.294, 9.23], [8.317, 2.628, 10.523], [0.732, 8.093, 5.88], [6.948, 2.69, 9.304], [2.009, 2.47, 9.461]], "Si": [[4.504, 0.624, 3.521], [4.056, 9.302, 2.837], [8.142, 8.971, 9.383], [4.372, 3.719, 7.819], [9.991, 3.864, 1.988], [6.348, 8.04, 5.99], [9.713, 1.293, 7.615], [1.926, 8.619, 2.11], [2.102, 1.9, 6.45], [7.099, 6.382, 7.577], [4.78, 9.292, 7.178], [2.482, 5.488, 0.063], [10.798, 9.944, 2.072], [2.932, 7.839, 10.709], [5.535, 0.676, 7.178], [8.327, 9.274, 5.132], [5.767, 9.778, 1.122], [4.969, 7.17, 3.717], [7.015, 5.453, 1.702], [0.248, 6.535, 10.512], [6.696, 4.058, 7.742], [8.984, 5.185, 9.528], [1.759, 7.219, 7.528], [5.804, 3.546, 1.663], [0.8, 7.206, 3.84], [10.446, 4.254, 5.736], [5.337, 7.964, 10.404], [9.4, 5.919, 7.183], [7.792, 1.053, 1.101], [0.035, 0.137, 0.012], [2.41, 4.958, 7.2], [0.199, 0.816, 3.805], [1.402, 2.07, 0.45]]}}, "run_times": ["melt and quenches on learned NEPs in LAMMPS, and an anneal on PET-MAD-S 1.6, 6 runs (99 to 101 atoms): 4,663 to 5,884 s each on 4 vCPUs (AMD EPYC).", "r²SCAN+rVV10 relaxation in VASP, 6 runs (99 to 101 atoms): 346 to 851 s each on 16 vCPUs (AMD EPYC, Intel Xeon).", "r²SCAN response to a field in VASP, with no result, 3 runs: 25 to 53 s each on 16 vCPUs (AMD EPYC, Intel Xeon).", "r²SCAN+rVV10 elastic constants in VASP, 4 runs (99 to 101 atoms): 609 to 833 s each on 16 vCPUs (AMD EPYC, Intel Xeon).", "HSE06 levels in VASP, 4 runs (99 to 101 atoms): 45 to 54 s each on 16 vCPUs (AMD EPYC, Intel Xeon).", "r²SCAN optical spectrum in VASP, 4 runs (99 to 101 atoms): 184 to 223 s each on 16 vCPUs (AMD EPYC, Intel Xeon).", "r²SCAN response to a field in VASP (101 atoms): 1,045 s on 16 vCPUs (AMD EPYC).", "r²SCAN+rVV10 force constants in VASP (101 atoms): 621 s on 16 vCPUs (AMD EPYC).", "r²SCAN+rVV10 elastic constants in VASP, with no result, 2 runs: 308 to 406 s each on 16 vCPUs (AMD EPYC, Intel Xeon)."]}